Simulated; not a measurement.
{"subject": "Diffusion of one Al adatom on Al(111) with Mo in a quarter of its top layer", "series": ["Adatoms on Al(111) with Mo in a quarter of its top layer, in which the adatom changes", "Al adatoms on Al(111), with a solute in a quarter of its top layer, in which the solute changes"], "substrate": "The cell has Al₆₀Mo₄ and one adatom, in 11.35 × 11.35 Å at 60°, and is 22.5 Å high. It was cut from the fcc crystal (a = 4.014 Å in PBEsol), with close-packed rows along x, and its lowest 32 atoms are held. The added element's arrangement is a chosen model, p(2×2), and wasn't compared with others, such as mixed, clustered or misfitted ones. The clean slab was relaxed in each semilocal method, also from one random shake, which found nothing lower by over 0.02 eV. No other reconstruction was tried, whatever the real face does.", "method": {"PBEsol": "Plane-wave PAW in the DFT code, with a cutoff of 420 eV (the middle of a smooth one), 3 × 3 k-points centred on Γ, Gaussian smearing of 0.15 eV extrapolated to zero, and a dipole correction. Sites and saddles were run without spin, unless a test of each found a lower magnetic state. Each site and saddle is converged to 0.03 eV/Å on DFT's own forces, and each saddle's DFT curvature along its path is negative or nearly zero, unless a doubt says otherwise. Forces had an SCF tolerance of 1e-6 eV an atom, which is looser than the default. Each energy had the default, and the program's search for lower electronic states. In a magnetic slab that search keeps the order of the slab's moments.", "r²SCAN+rVV10": "Converged in the same way at its own lattice constant (-0.6%), with a cutoff of 450 eV. Its points began at PBEsol's, and it had no search of its own for other sites or paths.", "RPBE": "Converged in the same way at its own lattice constant (+1.3%), with a cutoff of 420 eV. Its points began at PBEsol's, and it had no search of its own for other sites or paths.", "search": "The learned potential PET-MAD-S v1.6.0 and then PET-OMAD-S v1.0.0, corrected to this case's 31 PBEsol points, proposed the structures. From 9 unlike places it found 4 sites and traced 7 paths between sites, and 6 exchanges with one surface atom, of which DFT followed the lowest if it came within about 0.6 eV of the hops. Every energy here is DFT's, but which sites a saddle joins, and the stability of each point in other directions, rest on that corrected potential.", "left_out": "The energies have no zero-point or thermal part, and no spin–orbit coupling. The cell is neutral, and the surface has no defects but those named."}, "known_errors": ["No measurement on a strained, capped, alloyed or partly covered metal was compared. Against 87 measured barriers on flat faces, mostly of metals, r²SCAN+rVV10's median error is 26% (0.08 eV), more often too high than too low, which misses our mark of 20%. Between cases that share an adatom or a substrate and differ by over 0.1 eV, it has the right order in 169 of 186 pairs, with a mean error of 47% of the mean difference. The measurements have errors too, and those of different laboratories sometimes differ severalfold. On the 67 that all three have, the median errors are 25% in r²SCAN+rVV10, 26% in PBEsol and 19% in RPBE.", "Against 26 measured adsorption energies of metal atoms, nearly all on metals, r²SCAN+rVV10's median error is 26% (0.53 eV; always guessing the measured median gives 15%), and it binds too strongly in 21. That misses our mark of 10%.", "A harder search from other starts, begun on another potential, was made for 24 random cases of this sort. It changed none of 31 barriers by over 0.03 eV, and 2 more had a value in only one of the searches. Rearranged structures are only met by chance, and it met one over 0.1 eV below the usual search's lowest in 1 of those cases. In one its lowest site was 1.6 eV (20%) higher.", "In 15 random cases on flat metals, two more layers with a finer k-mesh and more vacuum changed barriers by a mean of 0.01 eV (2% of their mean size) and at most 0.03 eV, and adsorption energies by a mean of 0.04 eV (1% or less of their mean size) and at most 0.14 eV. In 1 case the larger cell gave no barrier. In one more the two cells' lowest sites were unlike structures, 2.8 eV apart.", "In 11 random cases on flat metals, a wider cell changed barriers by a mean of 0.01 eV (3% of their mean size) and at most 0.07 eV, and adsorption energies by a mean of 0.04 eV (1% of their mean size) and at most 0.11 eV. In one more the two cells' lowest sites were unlike structures, 1.1 eV apart."], "meanings": "An adsorption energy is from the clean slab and the free atom, and is negative where the atom binds. A barrier for hopping is the highest saddle on the lowest route that was found from the adatom's lowest site to a copy of it, less that site's energy. A structure counts as rearranged, and not as a site, if an atom of the slab has left its place, or if the adatom lies over 2 Å below where it would touch the slab from above (by covalent radii). In an exchange the adatom takes a surface atom's place, and that atom becomes the adatom. Its barrier also counts from the lowest site.", "doubts": ["Some of these results are doubtful; see the notes after them."], "energies_eV": {"barrier for hopping, in the easiest direction": {"PBEsol": 0.548, "r²SCAN+rVV10": 0.485, "RPBE": 0.459}, "barrier for exchange with a surface atom": {"PBEsol": 0.118, "r²SCAN+rVV10": 0.241, "RPBE": 0.103}, "adsorption energy": {"PBEsol": -3.096, "r²SCAN+rVV10": -2.905, "RPBE": -2.502}}, "agreement_between_methods": ["The barrier for hopping spans 0.089 eV among these 3 methods, or 18% of their mean size.", "The adsorption energy spans 0.594 eV among these 3 methods, or 21% of their mean size.", "Of the easiest hop and exchange, exchange is lower in PBEsol, r²SCAN+rVV10 and RPBE.", "They agree on the sign of each energy that more than one of them gives."], "rates_per_second": {"about": "At 25, 100, 250 and 400 °C, for crossing one copy of that saddle from the site that its barrier counts from, by transition-state theory with no tunnelling or recrossing. Every method takes PBEsol's prefactors, which treat the adatom alone, on a held slab, as a quantum harmonic oscillator. The prefactors haven't been checked against measurements, and an error of 0.1 eV in a barrier changes a rate 49-fold at 25 °C and 5.6-fold at 400 °C.", "hopping, in the easiest direction": {"prefactor": "3.4e12, 3.4e12, 3.4e12, 3.4e12 (from vibrations of 2.3, 3.7 and 7.7 THz at the site, and 3.4 and 5.9 THz across the saddle)", "PBEsol": "1.9e3, 1.4e5, 1.8e7, 2.6e8", "r²SCAN+rVV10": "2.2e4, 9.6e5, 7.2e7, 7.8e8", "RPBE": "6.0e4, 2.2e6, 1.3e8, 1.2e9", "fastest_over_slowest": "32, 16, 7.2, 4.6"}, "exchange with a surface atom": {"prefactor": "3.4e12, 3.4e12, 3.4e12, 3.4e12 (assumed to be that for hopping in the easiest direction, so these rates may be tenfold off or more)", "note": "The barrier is under 3 kT from 250 °C in PBEsol and RPBE. The motion is then no longer by separate hops, and the rate is only a scale.", "PBEsol": "3.5e10, 8.7e10, 2.5e11, 4.4e11", "r²SCAN+rVV10": "2.9e8, 1.9e9, 1.6e10, 5.3e10", "RPBE": "6.3e10, 1.4e11, 3.4e11, 5.7e11", "fastest_over_slowest": "2.2e2, 73, 21, 11"}}, "routes_in_PBEsol": {"barrier for hopping, in the easiest direction": "Routes of this height span the whole plane. On the corrected potential one of them has 3 moves, of 3.6, 1.2 and 1.2 Å, and advances by (-5.7, 0.0) Å.", "barrier for exchange with a surface atom": "On the corrected potential the Al atom that is pushed out ends 3.5 Å from where the adatom was."}, "sites_and_saddles_in_PBEsol": {"lowest site": {"place": "0.4 Å from an hcp hollow (above an atom of the second layer)", "nearest_neighbours_A": "1 Mo at 2.51", "height_over_the_clean_slab's_outermost_atom_A": 1.9, "most_displaced_atom_of_the_slab": "Al, by 0.10 Å", "adatom's_Bader_charge_e": 0.38, "adatom's_Hirshfeld_moment_muB": 0.0, "change_in_the_work_function_eV": -0.03, "atoms_around_the_adatom_A": "Al 0.00 0.00 0.00; Mo -1.12 0.64 -2.15; Al 1.85 0.65 -1.96; Al 0.36 -1.94 -1.96; Al 0.37 3.07 -1.92; Al -2.48 -1.86 -1.93; Al 3.21 -1.86 -1.88"}, "saddle of the hop": {"energy_over_the_lowest_site_eV": 0.548, "place": "0.2 Å from an fcc hollow (above no atom of the second layer)", "nearest_neighbours_A": "2 Al at 2.70, 1 Al at 2.78", "height_over_the_clean_slab's_outermost_atom_A": 2.06, "most_displaced_atom_of_the_slab": "Al, by 0.12 Å", "adatom's_Bader_charge_e": 0.09, "adatom's_Hirshfeld_moment_muB": 0.0, "change_in_the_work_function_eV": 0.0, "adatom's_rough_share_of_the_motion_along_the_path": 0.83, "atoms_around_the_adatom_A": "Al 0.00 0.00 0.00; Al 0.18 1.63 -2.15; Al -1.32 -0.98 -2.15; Al 1.62 -0.94 -2.06; Mo -2.65 1.52 -2.34; Mo 3.01 1.54 -2.35; Mo 0.17 -3.38 -2.35"}, "saddle of the exchange": {"energy_over_the_lowest_site_eV": 0.118, "nearest_neighbours_A": "1 Mo at 2.50, 1 Al at 2.54", "height_over_the_clean_slab's_outermost_atom_A": 1.67, "most_displaced_atom_of_the_slab": "Al, by 0.86 Å", "adatom's_Bader_charge_e": 0.37, "adatom's_Hirshfeld_moment_muB": 0.0, "change_in_the_work_function_eV": -0.02, "adatom's_rough_share_of_the_motion_along_the_path": 0.06, "atoms_around_the_adatom_A": "Al 0.00 0.00 0.00; Mo 0.84 1.23 -2.01; Al -1.14 -2.02 -1.05; Al -2.18 0.90 -1.68; Al 1.86 -1.49 -1.68; Al -0.84 3.45 -1.72; Al 3.51 0.96 -1.63; Al -0.77 0.13 -3.94"}, "other site 1": {"energy_over_the_lowest_site_eV": 0.034, "place": "0.5 Å from an fcc hollow (above no atom of the second layer)", "nearest_neighbours_A": "1 Mo at 2.49", "height_over_the_clean_slab's_outermost_atom_A": 1.92, "most_displaced_atom_of_the_slab": "Al, by 0.11 Å", "adatom's_Bader_charge_e": 0.39, "adatom's_Hirshfeld_moment_muB": 0.0, "change_in_the_work_function_eV": -0.05, "atoms_around_the_adatom_A": "Al 0.00 0.00 0.00; Mo 1.10 -0.55 -2.17; Al -1.90 -0.49 -1.98; Al -0.45 1.98 -1.98; Al -0.37 -2.99 -1.93; Al 2.48 1.93 -1.93"}}, "clean_surface": {"work_function_eV": {"PBEsol": 4.23, "r²SCAN+rVV10": 4.25, "RPBE": 4.04}, "top_layer's_d_band_centre_from_the_Fermi_level_eV": {"PBEsol": {"Mo": -0.06}}, "largest_Hirshfeld_moment_of_an_atom_muB": {"PBEsol": 0.0, "r²SCAN+rVV10": 0.5, "RPBE": 0.0}}, "free_atom": {"moment_muB": {"PBEsol": 1.0, "r²SCAN+rVV10": 1.0, "RPBE": 1.0}}, "notes_on_the_results": {"doubts": ["At the saddle of the hop the curvature along the estimated path is +0.30 eV/Å² in r²SCAN+rVV10, so it may be a shallow dip beside a slightly higher saddle.", "The clean slab is magnetic in r²SCAN+rVV10 (up to 0.50 μB on an atom), but not in PBEsol and RPBE. That magnetism may be an error of the functional, which its values then carry."]}, "run_times": ["r²SCAN+rVV10 relaxation of a bulk metal in the DFT code (1 atoms): 7 s on 8 vCPUs (AMD EPYC).", "r²SCAN+rVV10 relaxation of a clean slab (64 atoms): 307 s on 16 vCPUs (AMD EPYC).", "PBEsol relaxation of a bulk metal in the DFT code (1 atoms): 5 s on 8 vCPUs (AMD EPYC).", "PBEsol relaxation of a clean slab, 2 runs (64 atoms): 10 to 16 s each on one H100.", "search for sites and paths on the learned potential PET-MAD-S v1.6.0 (65 atoms): 225 s on 8 vCPUs (AMD EPYC).", "PBEsol single points that steer the search in the DFT code, 5 runs (65 atoms): 9 to 19 s each on one H100.", "search for sites and paths on the learned potential PET-OMAD-S v1.0.0, corrected to the DFT points so far, 3 runs (65 atoms): 343 to 537 s each on 8 vCPUs (AMD EPYC, Intel Xeon).", "PBEsol points that settle a minimum, and its search for lower states, in the DFT code, 2 runs (65 atoms): 23 to 51 s each on one H100.", "PBEsol points that settle a saddle, and its search for lower states, in the DFT code, 4 runs (65 atoms): 23 to 28 s each on one H100.", "PBEsol single point of a clean slab, with the search for lower states, in the DFT code (64 atoms): 19 s on one H100.", "PBEsol states of a free atom in the DFT code (1 atoms): 65 s on 8 vCPUs (AMD EPYC).", "PBEsol single points for the adatom's vibrations in the DFT code, 2 runs (65 atoms): 13 to 18 s each on one H100.", "r²SCAN+rVV10 single point of a clean slab, with the search for lower states, in the DFT code (64 atoms): 26 s on one H100.", "r²SCAN+rVV10 states of a free atom in the DFT code (1 atoms): 222 s on 8 vCPUs (AMD EPYC).", "r²SCAN+rVV10 points that settle a minimum, and its search for lower states, in the DFT code, 2 runs (65 atoms): 50 to 57 s each on one H100.", "r²SCAN+rVV10 points that settle a saddle, and its search for lower states, in the DFT code, 2 runs (65 atoms): 61 to 62 s each on one H100.", "RPBE relaxation of a bulk metal in the DFT code (1 atoms): 6 s on 8 vCPUs (AMD EPYC).", "RPBE relaxation of a clean slab, 2 runs (64 atoms): 21 to 25 s each on one H100.", "RPBE single point of a clean slab, with the search for lower states, in the DFT code (64 atoms): 15 s on one H100.", "RPBE states of a free atom in the DFT code (1 atoms): 41 s on 8 vCPUs (AMD EPYC).", "RPBE points that settle a minimum, and its search for lower states, in the DFT code, 2 runs (65 atoms): 23 s each on one H100.", "RPBE points that settle a saddle, and its search for lower states, in the DFT code, 2 runs (65 atoms): 24 to 46 s each on one H100."]}